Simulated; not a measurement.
{"formula": "BaIn4Sn3", "space_group": "P4/mmm", "property": "Bader charges", "method": {"name": "r²SCAN, with Bader's analysis of the density", "program": "our DFT code", "known_error": "In our tests on over 100 crystals, our DFT code's and VASP's mean charges of an element differed by 0.01 e in the median, and by about 0.3 e at most, in perchlorates, where our DFT code's match a calculation with all the electrons."}, "notes": ["Sites are numbered by element in the order of the structure's list, and are given only where an element's atoms differ by 0.05 e or more.", "A Bader charge is not an oxidation state: in a salt it's usually smaller, and in an alloy it also counts how the atoms share the space.", "Our own script averages the atoms' charges, and gives any maximum of the density on a bond between two like atoms of a non-metal or metalloid to those atoms.", "Electrons between the atoms, as in an electride, count as an atom's unless the density has a maximum there.", "The values leave out spin–orbit coupling.", "The remaining notes are on the crystal's structure and ground state.", "r²SCAN puts grey tin, the reference for Sn, about 0.1 eV per atom too far below white tin, the metal (against the real difference in Mehl et al., arXiv:2010.07168). So a metal's formation energy can be about 0.1 eV too high for each Sn atom, as our fit to measured intermetallics also finds, with a wide scatter. That changes its energy above the hull only where elemental Sn is a competing phase."], "values": {"mean_charges_e": {"Ba": 1.3, "In": -0.03, "Sn": -0.39}, "charges_of_unlike_sites_e": {"Sn1": -0.45, "Sn2": -0.35}, "mean_basin_volumes_Å3": {"Ba": 31.0, "In": 29.3, "Sn": 33.0}}, "structure": {"cell": {"a": 5.53, "c": 8.087}, "sites": [["Ba", "1a", 0, 0, 0], ["In", "4i", 0, 0.5, 0.3172], ["Sn", "1b", 0, 0, 0.5], ["Sn", "2h", 0.5, 0.5, 0.1774]], "relaxed_in": "r²SCAN", "starting_structure": "a calculated one from the Alexandria database"}, "ground_state": {"method": "r²SCAN", "program": "our DFT code", "energy_above_hull_meV_per_atom": 70, "magnetic_order": "none"}, "run_times": {"this_property": ["Our DFT code, r²SCAN single point with Bader charges (8 atoms, 384 k-points): 22 s on 4 vCPUs (AMD EPYC)."]}}